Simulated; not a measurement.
{"material": "amorphous Fe₇₂Nb₁₁Si₉B₈", "nominal_atomic_percent": {"B": 8.0, "Fe": 72.0, "Nb": 11.0, "Si": 9.0}, "how_its_cells_were_made": "The learned potential PET-OMat-S 1.0 cooled 4 melts of about 100 atoms (starting temperature 2800 to 3100 K) at 78 to 85 K/ps, with its pressure corrected to DFT's, to 45% of their starting temperature, and then to 300 K in a few ps. VASP, in r²SCAN at one k-point, with collinear spin from a ferromagnetic start, then relaxed each glass's atoms and volume at 0 K. So fast a quench leaves more disorder than a real glass has, and the composition may really crystallise or unmix.", "cell": "Number 3 of 4. One cell's values scatter about the glass's.", "atoms_in_the_cell": {"B": 8, "Fe": 71, "Nb": 10, "Si": 9}, "structure": {"method": "A learned potential's quench, relaxed in r²SCAN by VASP.", "cubic_cell_side_angstrom": 10.555, "positions_angstrom": {"B": [[4.5, 7.33, 6.97], [5.04, 2.0, 2.15], [8.18, 1.96, 0.56], [8.34, 9.2, 0.12], [8.62, 6.18, 6.37], [1.85, 8.11, 9.82], [5.57, 1.11, 3.57], [7.63, 0.93, 5.85]], "Fe": [[5.59, 1.16, 5.64], [7.0, 0.37, 10.33], [5.56, 5.58, 10.4], [3.02, 7.6, 3.79], [0.03, 7.38, 3.62], [5.39, 7.54, 8.97], [8.08, 6.92, 4.24], [1.61, 1.92, 9.88], [0.18, 9.74, 1.94], [9.95, 2.91, 10.22], [6.95, 7.34, 6.9], [3.86, 8.32, 0.36], [4.63, 9.8, 4.26], [9.25, 9.34, 3.9], [5.59, 4.13, 1.85], [5.43, 5.75, 3.65], [7.67, 4.17, 0.43], [3.23, 0.6, 8.46], [9.75, 7.95, 5.9], [1.82, 10.01, 0.25], [9.08, 7.14, 8.2], [7.43, 0.46, 3.97], [3.38, 3.06, 1.63], [10.26, 8.6, 10.05], [5.44, 1.51, 8.47], [1.62, 5.59, 3.46], [7.7, 4.46, 3.25], [9.68, 0.49, 10.31], [9.35, 2.9, 1.96], [1.08, 4.08, 8.48], [8.71, 4.19, 7.55], [0.75, 6.43, 9.5], [5.52, 3.16, 4.14], [7.51, 9.35, 5.71], [9.63, 0.53, 5.79], [8.28, 10.5, 1.77], [7.49, 8.87, 8.84], [1.23, 10.21, 6.6], [9.88, 1.13, 3.41], [1.69, 4.45, 5.76], [3.06, 8.54, 6.04], [1.46, 1.82, 4.83], [7.03, 2.65, 6.74], [3.74, 5.82, 5.4], [2.58, 6.21, 7.51], [8.13, 6.94, 10.45], [7.12, 2.13, 2.34], [3.04, 9.75, 2.23], [9.54, 9.61, 7.78], [3.52, 1.38, 3.54], [0.05, 5.7, 7.11], [3.23, 8.68, 8.44], [5.48, 7.66, 5.04], [8.91, 8.07, 1.84], [5.52, 10.43, 1.87], [4.81, 5.48, 7.82], [6.13, 3.77, 8.56], [3.09, 6.22, 9.83], [8.47, 2.7, 4.71], [1.71, 2.07, 7.28], [0.33, 3.58, 3.61], [6.43, 8.53, 0.67], [7.86, 2.32, 9.13], [3.87, 1.0, 0.43], [5.87, 2.45, 0.24], [6.87, 6.41, 1.91], [9.65, 5.18, 4.89], [0.94, 8.1, 7.76], [7.55, 0.43, 7.77], [6.95, 8.77, 3.23], [9.95, 1.7, 8.03]], "Nb": [[3.68, 5.74, 1.72], [4.03, 3.2, 6.53], [5.3, 9.54, 7.01], [3.62, 3.57, 9.55], [1.27, 4.47, 0.69], [1.38, 7.5, 1.43], [9.6, 5.59, 1.89], [1.36, 1.54, 1.92], [1.35, 9.78, 4.2], [6.62, 5.01, 5.83]], "Si": [[9.52, 5.09, 9.64], [3.04, 3.72, 3.95], [5.07, 9.89, 9.6], [10.38, 3.17, 6.17], [0.94, 10.46, 8.8], [1.38, 6.92, 5.49], [7.16, 5.78, 8.64], [4.9, 8.01, 2.5], [3.27, 0.58, 5.91]]}}, "density": {"method": "The volume that VASP's r²SCAN gave after the learned potential's quench.", "known_error": "Against 31 measured amorphous metals it was 3% high on average, and its root-mean-square error in a change was 9%.", "g_per_cm3": 7.39}}